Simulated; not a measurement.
{"formula": "Ru", "space_group": "P6_3/mmc", "property": "dilute substitutional solute", "of": {"solute": "As"}, "method": {"name": "r²SCAN supercell, relaxed in a fixed cell and corrected for its strain", "program": "dft", "known_error": "In pure non-magnetic metals, plain r²SCAN missed 22 measured heats of solution by 0.13 eV on average and up to 0.5, 32 changes of volume by 0.6 Å³ and up to 3.8, with transition metals' the worst, and 18 bindings with a vacancy by 0.07 eV and up to 0.2, and all three heats at saturation were 0.3 to 0.7 eV too high."}, "notes": ["One atom of As took the place of one of Ru in a supercell of 48 atoms that repeats every 9.4 Å, and the atoms were relaxed in the fixed cell.", "No site between the atoms was calculated. Each relaxation kept its starting symmetry, so a lower form with less would have been missed. Zero-point motion and the entropy of vibrations are left out."], "values": {"replaces": "Ru", "heat_of_solution_from_its_element_eV": 0.76, "heat_of_solution_at_saturation_eV": 1.43, "change_of_volume_Å3_per_solute_atom": 1.3, "strongest_binding_with_a_neighbouring_vacancy_eV": 0.63}, "structure": {"cell": {"a": 2.704, "c": 4.261}, "sites": [["Ru", "2c", "1/3", "2/3", 0.25]], "relaxed_in": "r²SCAN", "starting_structure": "a measured one from the Crystallography Open Database"}, "ground_state": {"method": "r²SCAN", "program": "dft", "energy_above_hull_meV_per_atom": 0, "magnetic_order": "none"}, "notes_on_the_results": {"notes": ["Its heat of solution is 0.76 eV, counted from black As (space group Cmce, not its usual form). At saturation the heat is 1.43 eV, with a chemical potential, counted from the element at 0 K, of −0.68 eV for As, in equilibrium with solid RuAs₂ from the Materials Project. The higher that is, the less dissolves.", "Relaxing moves the nearest atoms: 12 Ru by 0.03 Å outwards on average. By the cell's stress and the host's bulk modulus, each atom of As would swell the crystal by 1.3 Å³, or 10% of a mean atom's volume. No moment was put on the solute.", "Its binding energy with a vacancy of Ru at 2.64 Å is 0.63 eV, so they attract. There the As moves 0.16 Å towards the empty site. With other neighbours it is 0.59 eV for Ru at 2.70 Å. Each is counted from the solute and the vacancy in cells of their own, with every cell corrected for its strain."]}, "run_times": {"this_property": ["Choice of a supercell: 3 s on 16 vCPUs (AMD EPYC).", "r²SCAN single point, 3 runs (2 atoms, 5,184 k-points): 7 to 11 s each on 4 vCPUs (AMD EPYC), summing to 25 s.", "r²SCAN single point, 8 runs: from 53 s (48 atoms, 3×3×3 k-mesh, spin-polarised) to 4.7 min (47 atoms, 6×6×6 k-mesh) on 16 vCPUs (AMD EPYC), summing to 18 min.", "r²SCAN relaxation in a fixed cell, 8 runs (3×3×3 k-mesh): from 23 s (48 atoms, 4 steps) to 75 s (47 atoms, 5 steps) on 16 vCPUs (AMD EPYC), summing to 6.5 min.", "Together these used 6.5 vCPU-hours.", "Its runs, timed or not, include those on the perfect crystal, but not any shared ones behind its elements' energies and its competing phases."]}}